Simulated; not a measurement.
{"formula": "C12H14CuN4O4", "space_group": "Fdd2", "property": "band gap", "method": {"name": "HSE06, without phonons or spin–orbit coupling", "program": "dft", "known_error": "In our tests on nine magnetic oxides of copper, HSE06's gap was always wider than the measured one, by 1.4 eV on average."}, "notes": ["HSE06's band edges were sought on its k-mesh, at points where the ground state's bands lie at or near their edges, and where its own levels pointed to a narrower gap. So a place that symmetry doesn't fix is usually taken from those bands, and is only rough.", "Excitations within a partly filled d shell can absorb light far below this gap.", "Coordinates of k are in the reciprocal axes of the conventional cell.", "The remaining notes are on the crystal's structure and ground state.", "r²SCAN binds monovalent Cu in oxides too weakly against divalent Cu and the metal, by about 0.1 eV for each Cu atom in our test against measurement. So it makes Cu₂O unstable against CuO and Cu, though the real one is stable.", "r²SCAN+rVV10 can choose the wrong magnetic order, or give one to a crystal that really has none."], "caution": "The crystal's structure or ground state is in some doubt; see the notes after the results.", "structure": {"cell": {"a": 22.259, "b": 23.493, "c": 5.023}, "sites": [["Cu", "8a", 0, 0, 0.0058], ["C", "16b", 0.0512, 0.1943, 0.5001], ["C", "16b", 0.0618, 0.151, 0.2898], ["C", "16b", 0.088, 0.4291, 0.3259], ["C", "16b", 0.0929, 0.0941, 0.959], ["C", "16b", 0.1079, 0.1437, 0.1041], ["C", "16b", 0.1247, 0.3159, 0.9862], ["O", "16b", 0.0563, 0.427, 0.1218], ["O", "16b", 0.0768, 0.4617, 0.5246], ["N", "16b", 0.0228, 0.1086, 0.2487], ["N", "16b", 0.0415, 0.0731, 0.0531], ["H", "16b", -0.0131, 0.0973, 0.3667], ["H", "16b", 0.0177, 0.1789, 0.6414], ["H", "16b", 0.035, 0.2343, 0.4138], ["H", "16b", 0.0885, 0.2889, 0.0617], ["H", "16b", 0.0932, 0.2035, 0.6031], ["H", "16b", 0.0948, 0.039, 0.622], ["H", "16b", 0.1048, 0.3477, 0.8557]], "relaxed_in": "r²SCAN+rVV10", "starting_structure": "a measured one from the Crystallography Open Database"}, "values": {"band_gap_eV": 4.27, "gap_type": "indirect, but nearly direct", "valence_top_at": "near k = (1, 0, 0.4)", "conduction_bottom_at": "zone-boundary point k = (1, 1, 0)", "least_direct_gap_eV": 4.29, "least_direct_gap_at": "near k = (1, 0, 0.4)", "sizes_of_the_largest_moments_within_atomic_spheres_μB": {"Cu": 0.72}}, "ground_state": {"method": "r²SCAN+rVV10", "program": "dft", "energy_above_hull_meV_per_atom": 192, "band_gap_eV": 1.91, "magnetic_order": "antiferromagnetic"}, "notes_on_the_results": {"notes": ["The remaining notes are on the crystal's structure and ground state.", "Its volume ends 6% smaller than in the measured structure from which it began."]}, "run_times": {"this_property": ["HSE06 single point with band energies (70 atoms, 10 k-points, bands at 5 k-points, spin-polarised): 92 s on 32 vCPUs (AMD EPYC)."]}}